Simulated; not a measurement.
{"material": "amorphous Si₁₄Ge₅Se₈₁", "family": "infrared chalcogenide glasses", "design": {"base": "Se", "second": "Ge", "second_percent": 5, "third": "Si", "third_percent": 14, "fourth": null, "fourth_percent": 0}, "nominal_atomic_percent": {"Ge": 5.0, "Se": 81.0, "Si": 14.0}, "method": "One cell of this glass, which learned potentials quenched from the melt and DFT then relaxed. One cell's values scatter about the glass's. The melts were cooled under a load, which was chosen to bring six trial glasses near their measured densities. So fast a quench leaves more disorder than a real glass has, and the composition may really crystallise or unmix. VASP then calculated the cells in r²SCAN+rVV10 at one k-point, without spin. A cell counts as relaxed if no force is over 0.15 eV/Å. A learned potential proposes how the ions follow a strain or a field, and directions in which it slides are pinned. That can leave one cell's modulus a fifth too high. The moduli are Voigt's averages, an upper bound. Neighbours are counted within 0.4 Å of the sum of their covalent radii but not across four-membered rings, and their means are over the atoms. The mean bond length averages each kind of bond's median. The formation energy is from the elements' crystals and molecules, whose runs had their own cutoff and k-meshes, with no correction. The electrons' responses are plain r²SCAN's. The spectrum is of independent electrons on a finer mesh, with the empty bands raised by HSE06's shift. Tauc's line is fitted where α is 100,000 to 400,000 per cm. The index is at 1550 nm, from that spectrum alone. The index leaves out the defects' absorption, below the Tauc gap or under 0.25 eV in r²SCAN. A nearly gapless cell's index can be a fifth from the others'.", "check_against_measurements": {"summary": "Against measurements on chalcogenide films and glasses, this method's mean error, and its root-mean-square error in a change, were: density 3% low and 4% (32 cases, and 1 with no value); Young's modulus 14% low and 20% (32 cases); index 7% high and 11% (18 cases); dielectric constant κ 4% high and 24% (8 cases, and 2 with no value); Tauc gap 22% low and 29% (27 cases). Over amorphous materials of all sorts, they were 1% high and 2% for 50 bond lengths, and 1% high and 13% for 53 coordination numbers. Between like materials the Tauc gap did no better than predicting no change. There were too few cases to judge dielectric constant κ. No formation energy or thermal conductivity was compared.", "properties": {"density": {"bar": "met", "least_change_taken_as_resolved": "10%"}, "Young's modulus": {"bar": "missed, with an error in a change of 20%, against a bar of 13% and 44% for predicting no change", "least_change_taken_as_resolved": "22%"}, "refractive index": {"bar": "missed, with an error in a change of 11%, against a bar of 3.5% and 22% for predicting no change", "least_change_taken_as_resolved": "13%"}, "mean bond length": {"bar": "missed, with an error in a change of 2.7% among films, against a bar of 2% and 22% for predicting no change", "least_change_taken_as_resolved": "4%"}, "mean coordination number": {"bar": "missed, with an error in a change of 13% (15% among films), against a bar of 10% and 69% for predicting no change", "least_change_taken_as_resolved": "17%"}}, "failed": {"Tauc gap, between like materials": "an error in a change of 29%, against a bar of 9% and 24% for predicting no change"}}, "atoms_in_the_cell": {"Ge": 5, "Se": 81, "Si": 14}, "density_g_per_cm3": 3.873, "youngs_modulus_gpa": 12.307, "mean_coordination": 2.38, "mean_bond_length_angstrom": 2.329, "formation_energy_ev_per_atom": -0.173, "static_dielectric_constant": 6.88, "refractive_index": 2.367, "tauc_gap_ev": 1.626, "bulk_modulus_gpa": 10.987, "shear_modulus_gpa": 4.685, "electronic_dielectric_constant": 5.716, "hse06_gap_between_levels_at_gamma_ev": 2.17, "failures": [], "structure_from_the_learned_potential": {"cubic_cell_side_angstrom": 14.456, "positions_angstrom": {"Ge": [[1.692, 0.632, 9.11], [13.853, 0.165, 2.38], [9.735, 8.846, 1.362], [8.354, 7.783, 10.256], [5.227, 4.038, 6.029]], "Se": [[5.579, 7.656, 1.6], [11.76, 11.665, 5.493], [0.766, 10.885, 4.165], [0.461, 2.25, 7.836], [6.602, 4.056, 1.777], [10.53, 7.127, 10.99], [12.067, 4.157, 12.53], [11.188, 4.229, 2.447], [9.077, 14.363, 7.471], [6.478, 6.886, 11.401], [4.914, 10.369, 9.781], [8.005, 7.445, 7.906], [8.636, 10.153, 10.437], [3.237, 2.905, 0.465], [13.375, 10.807, 9.111], [14.193, 8.976, 0.012], [3.307, 12.275, 1.41], [11.22, 7.27, 0.345], [2.975, 11.529, 10.533], [14.15, 2.079, 0.99], [8.735, 1.186, 0.002], [8.149, 12.363, 4.497], [2.71, 7.915, 4.386], [11.494, 14.016, 5.119], [10.585, 10.974, 2.009], [0.274, 13.612, 10.356], [2.859, 4.235, 5.69], [11.223, 2.872, 7.69], [9.802, 10.449, 8.399], [13.33, 7.896, 3.471], [6.353, 2.248, 4.994], [5.711, 9.696, 6.202], [4.109, 7.064, 8.413], [8.197, 0.539, 2.161], [12.526, 14.45, 10.265], [9.031, 14.102, 9.763], [14.285, 12.829, 0.835], [11.518, 14.325, 2.805], [11.632, 5.966, 6.042], [8.715, 3.901, 10.488], [2.842, 5.097, 11.415], [3.617, 0.502, 6.097], [1.865, 13.454, 14.377], [8.977, 13.589, 13.341], [1.474, 10.26, 11.817], [2.179, 2.876, 12.011], [6.917, 0.602, 10.29], [6.542, 11.258, 1.652], [0.01, 5.425, 0.864], [3.261, 3.034, 2.879], [7.762, 12.422, 6.798], [0.811, 6.186, 11.683], [13.917, 5.753, 9.821], [2.059, 9.902, 7.466], [4.381, 6.475, 14.342], [14.057, 3.814, 4.395], [5.409, 13.922, 13.396], [8.401, 7.988, 3.154], [11.812, 9.25, 8.323], [0.069, 9.103, 10.378], [9.715, 8.83, 4.942], [5.922, 4.076, 8.29], [2.664, 14.003, 4.221], [10.239, 4.997, 7.709], [11.285, 13.232, 13.617], [13.009, 3.664, 10.426], [1.854, 4.133, 7.802], [3.373, 1.558, 10.52], [6.108, 6.131, 5.34], [1.806, 8.739, 1.128], [8.445, 9.01, 13.84], [5.711, 3.424, 12.562], [5.712, 13.26, 11.091], [0.34, 0.032, 4.566], [8.843, 5.111, 13.772], [5.823, 0.316, 2.146], [5.008, 10.075, 13.165], [2.957, 13.522, 7.834], [4.398, 11.322, 5.025], [12.148, 0.624, 12.468], [10.5, 2.48, 5.454]], "Si": [[6.087, 6.258, 7.622], [5.45, 2.44, 2.919], [7.364, 4.875, 12.069], [9.999, 10.972, 4.236], [11.815, 4.152, 4.635], [13.445, 3.877, 2.203], [13.269, 7.339, 1.282], [0.973, 8.817, 3.236], [2.543, 10.025, 5.252], [10.116, 5.084, 11.869], [4.194, 9.29, 7.905], [5.037, 4.286, 0.131], [5.075, 11.931, 0.031], [6.433, 9.385, 0.353]]}}, "structure_relaxed_by_dft": {"cubic_cell_side_angstrom": 14.529, "positions_angstrom": {"Ge": [[1.857, 0.603, 9.121], [13.852, 0.161, 2.502], [9.776, 8.846, 1.407], [8.301, 7.839, 10.425], [5.43, 4.082, 6.049]], "Se": [[5.581, 7.712, 1.695], [11.749, 11.761, 5.514], [0.78, 10.94, 4.176], [0.736, 2.402, 8.052], [6.665, 4.141, 1.884], [10.486, 7.148, 11.111], [12.0, 4.192, 12.71], [11.319, 4.292, 2.536], [9.032, 14.513, 7.448], [6.404, 6.868, 11.496], [4.831, 10.43, 9.885], [8.023, 7.618, 8.042], [8.622, 10.205, 10.743], [3.306, 2.86, 0.652], [13.424, 10.461, 8.655], [14.226, 8.944, 14.408], [3.427, 12.448, 1.438], [11.256, 7.28, 0.339], [2.897, 11.661, 10.48], [14.215, 2.048, 1.076], [8.91, 1.344, 14.477], [8.125, 12.326, 4.489], [2.74, 7.988, 4.277], [11.342, 14.068, 5.093], [10.6, 10.98, 2.057], [0.196, 13.425, 9.442], [3.044, 4.25, 5.797], [11.121, 2.888, 7.78], [9.635, 10.577, 8.644], [13.432, 7.983, 3.387], [6.62, 2.301, 5.055], [5.73, 9.736, 6.228], [4.168, 7.135, 8.465], [8.358, 0.559, 2.079], [12.702, 14.517, 9.941], [9.068, 14.234, 9.748], [14.436, 12.901, 1.01], [11.503, 14.349, 2.758], [11.961, 5.944, 6.231], [8.694, 3.914, 10.671], [2.605, 4.851, 11.395], [3.538, 0.659, 5.878], [1.891, 13.612, 0.025], [9.263, 13.921, 13.209], [1.299, 10.425, 11.696], [1.805, 2.755, 12.258], [6.997, 0.693, 10.386], [6.59, 11.319, 1.633], [0.012, 5.42, 0.826], [3.397, 2.927, 3.054], [7.741, 12.552, 6.779], [0.681, 6.121, 11.639], [13.772, 5.668, 9.843], [2.092, 9.959, 7.425], [4.339, 6.489, 0.067], [14.255, 3.907, 4.407], [5.456, 13.975, 13.438], [8.467, 7.983, 3.21], [11.5, 9.187, 8.311], [0.149, 9.09, 10.181], [9.808, 8.803, 4.991], [6.089, 4.149, 8.328], [2.367, 13.928, 4.34], [10.314, 5.083, 7.712], [11.545, 13.438, 13.462], [12.833, 3.636, 10.578], [2.309, 4.133, 8.04], [3.095, 1.215, 11.104], [6.237, 6.223, 5.401], [1.774, 8.91, 1.011], [8.453, 8.986, 13.962], [5.617, 3.435, 12.734], [5.671, 13.456, 11.092], [0.093, 14.52, 4.742], [8.747, 5.181, 13.94], [5.992, 0.36, 2.114], [5.009, 10.082, 13.269], [3.542, 13.946, 7.877], [4.472, 11.356, 5.019], [12.697, 0.54, 12.221], [10.647, 2.554, 5.469]], "Si": [[6.166, 6.353, 7.69], [5.632, 2.435, 3.009], [7.291, 4.873, 12.222], [9.999, 10.963, 4.294], [12.019, 4.211, 4.718], [13.56, 3.907, 2.233], [13.342, 7.344, 1.216], [0.992, 8.913, 3.152], [2.597, 10.074, 5.211], [10.053, 5.134, 12.056], [4.208, 9.368, 7.946], [5.053, 4.305, 0.271], [5.118, 11.983, 0.007], [6.443, 9.41, 0.392]]}}, "run_times": ["melt and quench on a learned NEP in LAMMPS, and an anneal on PET-MAD-S 1.6, 6 runs (100 atoms): 1,259 to 1,301 s each on 4 vCPUs (AMD EPYC).", "r²SCAN+rVV10 relaxation in VASP, 6 runs (100 atoms): 382 to 1,409 s each on 16 vCPUs (AMD EPYC, Intel Xeon).", "r²SCAN response to a field in VASP, 4 runs (100 atoms): 1,431 to 2,053 s each on 16 vCPUs (AMD EPYC, Intel Xeon).", "r²SCAN+rVV10 force constants in VASP, 4 runs (100 atoms): 406 to 841 s each on 16 vCPUs (AMD EPYC, Intel Xeon).", "r²SCAN+rVV10 elastic constants in VASP, 6 runs (100 atoms): 771 to 1,273 s each on 16 vCPUs (AMD EPYC, Intel Xeon).", "HSE06 levels in VASP, 4 runs (100 atoms): 177 to 357 s each on 16 vCPUs (AMD EPYC).", "r²SCAN optical spectrum in VASP, 4 runs (100 atoms): 474 to 854 s each on 16 vCPUs (AMD EPYC)."]}